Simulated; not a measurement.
{"material": "amorphous In₆₆Sn₂₃Zr₁₁ oxide", "nominal_atomic_percent": {"In": 24.72, "O": 62.55, "Sn": 8.61, "Zr": 4.12}, "how_its_cells_were_made": "The learned potential PET-MAD-S 1.6 cooled 6 melts of about 97 atoms (starting temperature 3600 to 4200 K) at 80 to 280 K/ps, with its pressure corrected to DFT's, to 45% of their starting temperature, and then to 300 K in a few ps. VASP, in r²SCAN+rVV10 without spin, then relaxed each glass's atoms and volume at 0 K. Springs kept the hot anions from pairing. So fast a quench leaves more disorder than a real glass has, and the composition may really crystallise or unmix.", "cell": "Number 2 of 6. One cell's values scatter about the glass's.", "atoms_in_the_cell": {"In": 24, "O": 60, "Sn": 8, "Zr": 4}, "structure": {"method": "A learned potential's quench, last relaxed in r²SCAN+rVV10 by our DFT code.", "cubic_cell_side_angstrom": 10.633, "positions_angstrom": {"In": [[9.84, 8.37, 7.68], [1.91, 3.23, 8.12], [6.99, 1.14, 0.65], [1.95, 8.83, 1.03], [6.99, 3.33, 5.32], [8.71, 2.38, 2.87], [9.01, 9.49, 1.71], [4.02, 3.0, 0.05], [5.84, 4.64, 8.12], [2.18, 10.26, 7.66], [9.83, 6.07, 1.73], [5.86, 8.45, 7.56], [1.43, 1.19, 3.23], [0.72, 4.42, 4.42], [5.57, 8.77, 2.19], [0.75, 6.01, 9.56], [8.29, 6.82, 4.56], [1.23, 3.5, 1.08], [7.98, 0.2, 8.3], [7.56, 10.19, 4.93], [4.31, 10.31, 10.18], [9.32, 5.07, 7.12], [4.55, 1.42, 2.9], [3.81, 9.56, 4.92]], "O": [[1.73, 6.67, 4.78], [4.37, 5.84, 1.53], [2.19, 2.85, 4.42], [6.76, 7.85, 5.66], [1.86, 8.96, 5.98], [5.55, 2.81, 1.51], [6.22, 0.74, 9.38], [5.27, 4.62, 10.14], [7.92, 0.51, 2.45], [1.19, 1.48, 7.22], [4.18, 9.53, 8.29], [2.1, 4.73, 6.37], [0.42, 2.25, 10.15], [2.8, 2.18, 1.64], [8.31, 1.63, 4.94], [9.72, 5.65, 3.66], [3.64, 0.48, 6.26], [1.4, 5.11, 2.44], [0.27, 0.15, 4.63], [6.41, 2.69, 7.23], [2.39, 4.18, 10.01], [7.84, 8.74, 8.55], [6.0, 6.98, 9.2], [9.96, 7.35, 5.87], [9.12, 10.19, 6.49], [5.24, 0.14, 1.34], [2.11, 6.86, 0.24], [4.21, 7.71, 6.17], [0.06, 2.73, 2.74], [0.12, 4.33, 8.39], [8.85, 0.13, 10.39], [5.71, 10.02, 3.94], [6.54, 6.5, 3.24], [10.29, 4.73, 0.27], [4.14, 7.85, 3.52], [7.32, 3.88, 3.26], [0.37, 10.38, 1.55], [3.05, 10.53, 3.21], [7.89, 4.45, 8.68], [1.17, 7.36, 8.03], [4.0, 5.19, 4.01], [1.33, 7.99, 2.77], [7.74, 5.81, 0.83], [9.14, 1.91, 8.06], [3.87, 3.07, 7.33], [5.11, 2.47, 4.62], [4.15, 8.4, 0.57], [9.01, 8.75, 3.74], [9.34, 6.63, 8.79], [3.73, 1.53, 9.25], [10.08, 3.45, 5.76], [0.21, 9.95, 8.51], [7.79, 5.22, 5.84], [5.27, 5.0, 6.12], [6.4, 10.46, 6.8], [7.19, 8.65, 0.92], [3.65, 6.07, 8.32], [2.15, 10.21, 10.15], [9.74, 7.79, 0.57], [8.22, 2.85, 0.71]], "Sn": [[5.32, 6.59, 4.85], [4.1, 6.48, 10.22], [0.23, 0.32, 10.22], [10.07, 1.42, 6.19], [2.79, 6.42, 2.91], [2.49, 6.72, 6.72], [7.86, 7.34, 10.1], [3.69, 3.69, 5.42]], "Zr": [[5.0, 1.27, 7.56], [6.28, 4.82, 1.78], [0.43, 8.57, 4.58], [9.19, 3.31, 9.63]]}}, "density": {"method": "The volume that VASP's r²SCAN+rVV10 gave after the learned potential's quench.", "known_error": "It was 4% from the measured density (root mean square) in 45 oxide glasses and dense films.", "g_per_cm3": 6.95}, "thermal_conductivity": {"method": "Calculated by the harmonic theory of Allen and Feldman, in r²SCAN+rVV10 without spin, by our plane-wave PAW DFT code. That relaxed the cell's atoms again at its volume, to 0.003 eV/Å, and found its force constants by perturbation theory, at 500 eV and Γ. They were interpolated to 4×4×4 wavevectors, with the long-ranged forces of the Born charges. A mode's diffusivity sums its couplings to the others by the heat flux, and we gave that sum's delta function a Gaussian's standard deviation of 1.1 meV, which is four spacings of the lower half of the modes. The modes have Bose–Einstein statistics, and the structure is frozen at every temperature. Anharmonicity, the long free paths of sound waves, any electrons' heat and a film's interfaces are left out.", "known_error": "It usually reads low, and it failed its check on films. For about 55 bulk oxide glasses at room temperature, it gave a median 0.8 of the measured value, and 0.65 to 1.1 for eight in ten. About a quarter of those were measured as diffusivities, which we multiplied by our own heat capacities. For 19 oxide and nitride films the median was 0.8 too, but that range was 0.5 to 1.6, and it predicted the changes between one laboratory's films no better than assuming none. In–Zn and In–Ga–Zn oxides read 0.45 to 0.75, and no oxide of Hf or Zr could be checked. Other temperatures are nearly unchecked, and the cold values can be much lower still, as Si₃N₄'s was at 100 K.", "at_300_k_w_per_m_k": 0.898, "along_x_y_and_z_at_300_k_w_per_m_k": [0.917, 0.837, 0.938], "by_temperature_w_per_m_k": {"100 K": 0.468, "150 K": 0.638, "200 K": 0.758, "250 K": 0.84, "300 K": 0.898, "400 K": 0.967, "500 K": 1.0, "600 K": 1.03}}, "dielectric_response": {"method": "Perturbation theory in r²SCAN+rVV10 by our DFT code, on a shifted 2×2×2 mesh, with the ions' part from the harmonic modes at Γ. One soft mode can dominate that part in a cell.", "known_error": "These weren't themselves checked against measurements. In 356 oxide cells both constants were a median 2% above those of a method in VASP, whose static constant erred by about 25% against measured oxides. That one was 1.6 to 1.8 times too high for five of nine films with much La or Zr, and only 0.4 to 0.6 of the four highest measured constants, those of Nb₂O₅, SrTa₂O₆, LaLuO₃ and a bismuth borate.", "electronic_dielectric_constant": 4.6, "static_dielectric_constant": 20.1, "mean_born_charges_e": {"In": 3.39, "O": -2.24, "Sn": 4.14, "Zr": 5.03}}, "notes_on_the_results": {"remarks": ["3 of the 6 melts showed Bragg peaks at first, and ended amorphous only when cooled again, faster."]}, "run_times": ["r²SCAN+rVV10 relaxation, perturbation theory with a field and Allen–Feldman sums in our DFT code (96 atoms): 611 s on 16 vCPUs (AMD EPYC)."]}